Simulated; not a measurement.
{"formula": "C9H20LiN3O2S", "space_group": "P-1", "property": "orbital make-up of the electronic states", "method": {"name": "r²SCAN+rVV10, with Löwdin's projections of the states", "program": "our DFT code", "known_error": "In our tests on 61 crystals, our DFT code and VASP agreed within 0.05 eV on a centre and 1 point on a share nine times in ten, but another choice of orbitals often changes a share by 10 to 60% of itself, and typically moves a centre by 0.1 eV, or by 0.3 for an early metal's d and 0.7 for a metal's p."}, "notes": ["Our DFT code projects the states on free atoms' orbitals, made orthogonal by Löwdin's method, and our own script averages over energy, so counts and shares are approximate.", "A shell's centre is the mean energy of the middle 80% of its filled states, over all its element's atoms, and its marks are the means around their 10% and 90% points. Its count includes its share of the bonds, so a formally empty shell has one too.", "What a shell has below the lowest energy that is counted, as in the 2s bands of N, O and F, is left out, so its count can be short.", "Energies are from the valence-band top, and states are counted down to −12 eV. A shell may have gaps between its marks, so its centre is a mean and needn't be a level. Weight in a distant band can pull a mark far out, and the centre too.", "The shares of the highest filled and the lowest empty state are means over any states that are degenerate with them. Those within 0.3 eV can differ, since a flatter band nearby can outweigh that state.", "The rest of the states lies in shells that aren't named, such as most elements' outer s, or in no orbital, as between the atoms. Most metals' empty p shells aren't projected on, so their neighbours' counts and shares take in part of that weight.", "The remaining notes are on the crystal's structure and ground state.", "In a crystal of molecules, the gap in r²SCAN+rVV10 was typically 35 to 45% narrower than by G₀W₀ in our tests."], "structure": {"cell": {"a": 8.517, "b": 8.586, "c": 10.638, "alpha": 84.73, "beta": 70.01, "gamma": 61.88}, "sites": [["Li", "2i", 0.0206, 0.3205, 0.3358], ["C", "2i", 0.1151, 0.8104, 0.8326], ["C", "2i", 0.1522, 0.9591, 0.2149], ["C", "2i", 0.1774, 0.5237, 0.1345], ["C", "2i", 0.1871, 0.1958, 0.563], ["C", "2i", 0.1893, 0.1796, 0.068], ["C", "2i", 0.2853, 0.1684, 0.6483], ["C", "2i", 0.3357, 0.2036, 0.1028], ["C", "2i", 0.3758, 0.354, 0.2605], ["C", "2i", 0.4205, 0.7364, 0.4501], ["O", "2i", 0.2271, 0.4898, 0.631], ["O", "2i", 0.3691, 0.3123, 0.7993], ["N", "2i", 0.0622, 0.1451, 0.1871], ["N", "2i", 0.0993, 0.2226, 0.492], ["N", "2i", 0.2443, 0.3587, 0.1995], ["H", "2i", 0.0629, 0.9374, 0.3088], ["H", "2i", 0.0715, 0.5356, 0.0936], ["H", "2i", 0.0924, 0.8881, 0.9199], ["H", "2i", 0.1109, 0.6352, 0.2089], ["H", "2i", 0.1045, 0.2997, 0.0284], ["H", "2i", 0.1876, 0.6697, 0.8463], ["H", "2i", 0.1758, 0.8714, 0.1336], ["H", "2i", 0.2061, 0.8392, 0.7438], ["H", "2i", 0.2891, 0.9212, 0.2238], ["H", "2i", 0.2596, 0.0729, -0.0127], ["H", "2i", 0.2949, 0.5305, 0.0524], ["H", "2i", 0.3016, 0.4643, 0.3376], ["H", "2i", 0.3341, 0.0481, 0.6982], ["H", "2i", 0.3217, 0.871, 0.4386], ["H", "2i", 0.3774, 0.6421, 0.4317], ["H", "2i", 0.4142, 0.0871, 0.1494], ["H", "2i", 0.4273, 0.2308, 0.3087], ["H", "2i", 0.4375, 0.2156, 0.0105], ["H", "2i", 0.4304, 0.7262, 0.5502], ["H", "2i", 0.4971, 0.364, 0.1859], ["S", "2i", 0.3511, 0.3185, 0.6678]], "relaxed_in": "r²SCAN+rVV10", "starting_structure": "a measured one from the Crystallography Open Database"}, "values": {"filled_shells": {"C 2p": {"electrons_per_atom": 3.0, "centre_eV": -5.46, "lower_mark_eV": -8.5, "upper_mark_eV": -2.6}, "O 2p": {"electrons_per_atom": 4.9, "centre_eV": -3.92, "lower_mark_eV": -7.6, "upper_mark_eV": -2.3}, "N 2p": {"electrons_per_atom": 3.4, "centre_eV": -3.83, "lower_mark_eV": -7.3, "upper_mark_eV": -0.7}, "H 1s": {"electrons_per_atom": 0.7, "centre_eV": -5.56, "lower_mark_eV": -9.2, "upper_mark_eV": -2.8}, "S 3p": {"electrons_per_atom": 1.6, "centre_eV": -7.46, "lower_mark_eV": -8.8, "upper_mark_eV": -5.1}}, "shares_within_0.3_eV_of_the_valence_band_top_percent": {"C 2p": 60, "N 2p": 29, "O 2p": 4, "H 1s": 2, "S 3p": 1, "the rest": 4}, "shares_within_0.3_eV_of_the_conduction_band_bottom_percent": {"C 2p": 37, "N 2p": 31, "H 1s": 11, "S 3p": 4, "O 2p": 2, "the rest": 14}, "shares_of_the_highest_filled_state_percent": {"C 2p": 61, "N 2p": 28, "O 2p": 4, "H 1s": 1, "S 3p": 1, "the rest": 4}, "shares_of_the_lowest_empty_state_percent": {"C 2p": 35, "N 2p": 30, "H 1s": 13, "S 3p": 5, "O 2p": 2, "the rest": 16}}, "ground_state": {"method": "r²SCAN+rVV10", "program": "our DFT code", "energy_above_hull_meV_per_atom": 196, "magnetic_order": "none"}, "notes_on_the_results": {"notes": ["The remaining notes are on the crystal's structure and ground state.", "Its volume ends 5% smaller than in the measured structure from which it began. The calculation leaves out thermal and zero-point expansion."]}, "run_times": {"this_property": ["Our DFT code, r²SCAN+rVV10 single point with density of states (72 atoms, 48 k-points, 384-point k-mesh for the density of states): 3.3 min on 16 vCPUs (AMD EPYC)."]}}